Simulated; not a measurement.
{"property": "XPS core-level shifts at a defect", "host": "β-Si₃N₄", "formula": "Si3N4", "space_group": "P6_3/m", "defect": "an interstitial N", "symbol": "N_i(+1)", "charge": 1, "series": ["Core-level shifts of the host's atoms around native defects in β-Si₃N₄"], "method": "Every value is calculated by DFT, and not measured, in the plane-wave PAW program VASP 6.6.1. The cell has 168 sites, on a lattice from r²SCAN in our DFT code, with one mean-value k-point, a cutoff of 410 eV and the PAW files N and Si_GW. The start is the lowest state of this charge in an earlier search of many sites, shapes and spins, in r²SCAN and HSE06. Its relaxation is in the meta-GGA r²SCAN, as a closed shell. That state's bonds, charges and core levels are used to choose at most three atoms, within 5.5 Å of the defect. On that structure, r²SCAN, the screened hybrid HSE06 and the GGA PBEsol give each one's binding energy as the difference of two total energies (ΔSCF), without and with a whole core hole. Its electron leaves the cell, the valence electrons relax, and the atoms and the other core electrons are held. The hole has no spin, and there is no spin–orbit coupling. Such an energy holds a constant of the PAW file, so only its shift is given, from a reference in the same supercell. Our own code aligns each cell with the perfect one by its far atoms' core levels, and takes out the potential of a charged defect's images, as Kumagai and Oba's point charges (Phys. Rev. B 89, 195205) in the crystal's calculated static permittivity. Bader charges are from critic2, with the smooth valence density summed in the whole density's basins, so they can differ from all-electron ones. The warm-ups start from neutral atoms' density, which in a charged cell draws a harmless warning from VASP's mixer (BRMIX).", "definitions": "A positive shift is to a higher binding energy. It's that between two peaks of one sample, with one Fermi level, in the limit of few defects. A defect that moves the Fermi level also moves all the peaks together, which isn't counted. A charged defect's own potential is counted, with no screening by free carriers or by a nearby defect of the other sign. The initial-state part is from the Kohn–Sham core level in the ground state, and the screening part is the rest, which is negative where the electrons screen the hole better than at the reference. The final state is the one that an SCF with a closed shell reached, and there are no satellites, widths or intensities. Few atoms lie beside a dilute defect, so a shift doesn't show that its peak could be seen. A small v is a vacancy.", "lab_check": "This method missed its lab check, whose mark was a mean miss of 25%. On 36 shifts of a host's atom with one or two known bonds changed, r²SCAN's mean miss was 0.63 eV, or 56% of the measured shifts' mean size (59% in HSE06 and 52% in PBEsol). Of the 34 that were measured at 0.3 eV or more, it gave 33 the right sign and 1 almost no shift, but it gave the smaller shift of Si–H in silicon the wrong sign. All are lines of O, C, Si, Ge or As, so no metal's line was checked, and none was measured at a lone defect in a bulk crystal. They are of the same bond at a surface, at an interface or in a film, where its strain, screening and charge differ. Our shift was too large in 13 of the 14 where our defect was charged (mostly O–H), and too small in 15 of the 22 where it was neutral. On 6 shifts between two forms of a guest, mostly in heavily doped or implanted samples, r²SCAN's mean miss was 2.55 eV (89%), with every sign right. Most of that miss is from two shifts in SiO₂ between forms of opposite charge, which it made about 2.5 times too large.", "known_error": "In our tests in r²SCAN, a cell about twice as large moved 35 shifts at 16 charged defects by a mean 0.02 eV (1.5% of their mean size) and at most 0.08, and 12 shifts at 6 neutral ones by a mean 0.04 eV (6%) and at most 0.15, at a deep defect in silicon. A cutoff of 600 eV with harder PAW files for the light elements moved 20 shifts by a mean 0.01 eV (0.7%). Like atoms' core levels in the perfect cells differ by up to 0.04 eV, and mostly by under 0.01, so a shift of under 0.1 eV means little. Searching 47 defects again, with three times the random moves, found a state that was over 0.1 eV lower at 5 of their 154 stable charges (3%), all in oxides.", "notes": ["In our tests on a few gas molecules, the frozen core of this PAW file for Si made Si 2p shifts about 10% larger than all-electron ΔSCF's in PySCF with bonds to F or Cl, and about 20% with bonds to O."], "lines": [{"line": "N 1s", "atom": "N1", "which": "part of the defect itself, on no site of N's own or sharing one", "neighbours_in_r²SCAN": "1 N at 1.24 Å and 2 Si at 1.77 to 1.86 Å", "Bader_charge_in_r²SCAN_e": -0.89, "against": "the mean line of N's sites in the perfect crystal", "no_value": {"r²SCAN": "With the core hole, the far atoms feel about half of the usual charge or less, by a rough test of ours. So unless a filled defect level is only polarised, the valence band may have given the defect much of an electron, leaving a hole spread over the cell, whose energy this cell can't give."}}, {"line": "Si 2p", "atom": "Si4", "which": "the Si whose bonds the defect changes most, or one of several such, which is on or near a site of its own, 1.9 Å from the nearest part of the defect", "neighbours_in_r²SCAN": "5 N at 1.72 to 1.87 Å", "Bader_charge_in_r²SCAN_e": 3.12, "against": "the line of Si in the perfect crystal", "note": "With the hole the lowest empty level lies only 0.13 eV in PBEsol above the highest filled one, at this k-point. So some charge may have fallen towards that hole, or another final state may lie close by, and this shift is less sure.", "shift_eV": {"r²SCAN": 1.04, "HSE06": 1.12, "PBEsol": 0.93}, "agreement_between_methods": "The three methods agree on the sign. They span 0.19 eV, or 18% of their mean size.", "parts_in_r²SCAN_eV": {"initial_state": 1.07, "screening": -0.03}, "alignment_and_images_included_in_r²SCAN_eV": 0.49, "reference_sites_in_r²SCAN": [{"neighbours": "4 N at 1.73 to 1.74 Å", "Bader_charge_e": 3.08}]}, {"line": "N 1s", "atom": "N2", "which": "of the N at and around the defect, the one with the largest initial-state shift, which is bonded to the defect's own N", "neighbours_in_r²SCAN": "1 N at 1.24 Å and 2 Si at 1.75 to 1.87 Å", "Bader_charge_in_r²SCAN_e": -0.93, "against": "the line of N on the same kind of site in the perfect crystal", "no_value": {"r²SCAN": "With the core hole, the far atoms feel about half of the usual charge or less, by a rough test of ours. So unless a filled defect level is only polarised, the valence band may have given the defect much of an electron, leaving a hole spread over the cell, whose energy this cell can't give."}}], "structure_in_r²SCAN": {"shape": "One N lies 0.67 Å from a 3-fold site of N, with 1 N at 1.24 Å and 2 Si at 1.77 to 1.86 Å. Of the host's other atoms, these have drawn apart: Si–N from 1.73 to 2.78 Å. The site of N that holds N and N is of kind 2 of 2, which has 3 Si at 1.73 Å in the perfect crystal.", "largest_force_eV_per_Å": 0.03, "triplet_above_the_closed_shell_at_this_structure_and_k_point_eV": 0.69, "nearest_and_most_shifted_atoms": {"columns": "atom, x, y and z (Å from the defect's middle), Bader charge (e), and initial-state shift (eV; N 1s and Si 2p) from its own site in the perfect crystal, or for one of the defect's own atoms from its reference", "rows": ["N1 0.000 0.000 0.000 -0.89 +3.42", "N2 0.537 -1.121 0.035 -0.93 +3.82", "Si3 0.621 1.654 0.009 +3.08 +0.67", "Si4 -1.319 -1.311 0.013 +3.12 +1.07", "N5 -0.965 2.221 0.014 -2.31 +0.34", "N6 -2.057 -0.811 -1.460 -2.29 +0.52", "N7 -2.052 -0.805 1.486 -2.29 +0.53", "N8 1.447 1.797 -1.464 -2.31 +0.77", "N9 1.446 1.789 1.485 -2.30 +0.79", "Si10 2.156 -1.778 0.021 +3.08 +0.75", "N11 0.430 -0.525 -2.806 -2.31 +0.78", "N12 0.433 -0.529 2.837 -2.30 +0.79", "Si13 0.623 1.211 -2.887 +3.08 +0.65", "Si14 0.624 1.207 2.913 +3.08 +0.66", "N15 -1.188 -3.032 0.012 -2.31 +0.12", "N16 3.277 -0.526 0.016 -2.31 +0.84", "N17 1.968 -2.575 -1.470 -2.27 +0.88", "N18 1.980 -2.581 1.509 -2.27 +0.83"]}, "primitive_cell_Å": ["0.0000 0.0000 -2.9061", "3.8027 -6.5865 0.0000", "-7.6055 0.0000 0.0000"], "supercell_matrix": [[0, 2, 1], [0, 1, -1], [-4, -1, 0]], "nearest_image_Å": 13.2}, "run_times": ["r²SCAN relaxation in VASP, with core levels and a triplet's single point (169 atoms): 869 s on 16 vCPUs (AMD EPYC).", "r²SCAN relaxation of the perfect cell in VASP, with core levels and Bader charges (168 atoms): 447 s on 16 vCPUs (AMD EPYC).", "r²SCAN single point in VASP, and its Bader charges in critic2, 2 runs (168 to 169 atoms): 265 to 295 s each on 16 vCPUs (AMD EPYC).", "r²SCAN single points without a core hole and with each, in VASP, from a semilocal warm-up, 3 runs (168 to 169 atoms): 382 to 2,470 s each on 16 vCPUs (AMD EPYC).", "HSE06 single point without a core hole, in VASP, from a semilocal warm-up, 2 runs (168 to 169 atoms): 684 to 1,231 s each on 16 vCPUs (AMD EPYC, Intel Xeon).", "HSE06 single point with a core hole, in VASP, from a semilocal warm-up, 2 runs (168 to 169 atoms): 768 to 1,456 s each on 16 vCPUs (AMD EPYC, Intel Xeon).", "PBEsol single points without a core hole and with each, in VASP, from a semilocal warm-up, 2 runs (168 to 169 atoms): 148 to 970 s each on 16 vCPUs (AMD EPYC, Intel Xeon).", "PBEsol single point without a core hole, in VASP, from a semilocal warm-up (168 atoms): 168 s on 16 vCPUs (AMD EPYC)."]}